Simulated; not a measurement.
{"formula": "InGaSb2", "space_group": "I-42d", "property": "Pockels effect", "method": {"name": "r²SCAN perturbation theory for χ⁽²⁾, the Raman tensors and the Born charges, and r²SCAN+rVV10 finite displacements for the vibrations at Γ, in a clamped cell at 0 K and at low optical frequency", "program": "The DFT code, with our own scripts for combining those by Veithen, Gonze and Ghosez's formula", "known_error": "The error of these figures isn't known, since our tests against measurement counted no such run."}, "notes": ["If spin–orbit coupling, which this response leaves out, makes the real gap narrower than r²SCAN's is without it, the electrons' response is probably larger, and if it closes or inverts the gap these values don't hold.", "The remaining notes are on the crystal's structure and ground state.", "The ground state's two gaps alone don't show whether spin–orbit coupling has inverted the bands.", "With spin–orbit coupling a gap in r²SCAN+rVV10 is usually too narrow, unless the bands are inverted, so it needn't be nearer the real one than the gap without."], "caution": "The crystal's structure or ground state is in some doubt; see the notes after the results.", "values": {"largest_r_pm_per_V": null, "largest_n3r_pm_per_V": null, "largest_n3r_over_the_permittivity_along_the_field_pm_per_V": null}, "structure": {"cell": {"a": 6.322, "c": 12.56}, "sites": [["In", "4a", 0, 0, 0], ["Ga", "4b", 0, 0, 0.5], ["Sb", "8d", 0.2729, 0.25, 0.125]], "relaxed_in": "r²SCAN+rVV10", "starting_structure": "a calculated one from the Alexandria database"}, "ground_state": {"method": "r²SCAN+rVV10", "program": "dft", "energy_above_hull_meV_per_atom": 5, "magnetic_order": "none"}, "notes_on_the_results": {"notes": ["This run failed a check, so its figures are only in these notes, as calculated, and aren't given as values. In r²SCAN+rVV10 the gap is only 0.28 eV, which is too small for us to rely on a response of third order. In r²SCAN+rVV10 the least direct gap is only 0.28 eV, which is too small for us to rely on a response of third order. In r²SCAN+rVV10 the least direct gap is only 0.28 eV, which is too small for us to rely on the response to a field.", "The electrons' response keeps r²SCAN's own gap, which is about 0.3 eV on its k-mesh, though a mesh can miss the band edges. The cell is clamped, as above its acoustic resonances, so the part that a piezoelectric strain adds is left out.", "r in pm/V, with its electrons' and its ions' parts in brackets, and x, y and z along a, b and c: r₆₃ = −6.65 (−8.53, +1.88), r₄₁ = −6.50 (−8.57, +2.07), and symmetry gives the rest.", "The largest coefficient for any polarisation of the light and direction of the field is 7.56 pm/V, for light polarised at θ = 55° from z and φ = 45° from x, and a field at θ = 53° from z and φ = 45° from x. The clamped permittivity along that field is 17.3.", "Of that coefficient, taken as positive, the electrons give +9.88 pm/V and the ions −2.32. The ions' largest parts come from the vibrations at 211 cm⁻¹ (−1.04 pm/V, with its kinetic energy 60% on Ga and 37% on Sb), 218 cm⁻¹ (−0.46 pm/V, with 59% on Ga and 41% on Sb) and 180 cm⁻¹ (−0.38 pm/V, with 59% on Sb and 41% on In).", "The electrons' refractive index n at low frequency is 3.963 for light polarised across c and 3.955 along it. A field E changes the refractive index n by −n³rE/2.", "The product n³r reaches 470 pm/V, for about the same light and field as r.", "The ratio of n³r to the clamped permittivity along the field reaches 27.2 pm/V, for about the same light and field as r.", "The remaining notes are on the crystal's structure and ground state.", "In r²SCAN+rVV10, a gap as narrow as this crystal's is often half the real one, or less."]}, "run_times": {"this_property": ["r²SCAN DFPT Raman tensors and χ⁽²⁾ with their ground state (8 atoms, 4×4×4 k-mesh, 7×7×7 k-mesh for the density and further k-points of its own for the field's response): 18 min on 16 vCPUs (AMD EPYC).", "r²SCAN+rVV10 finite-difference Γ-point phonons with their ground state (8 atoms, 147 k-points): 65 s on 16 vCPUs (AMD EPYC).", "r²SCAN DFPT permittivity and Born charges with their ground state (8 atoms, 147 k-points, 9×9×9 k-mesh for the density and further k-points of its own for the field's response): 55 s on 16 vCPUs (AMD EPYC).", "Together these used 5.4 vCPU-hours."]}}